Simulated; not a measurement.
{"formula": "TaPd3", "space_group": "I4/mmm", "property": "formation and cohesive energy", "units": {"formation energy": "eV per atom", "cohesive energy": "eV per atom"}, "notes": ["The measured volume is a single paper's, mostly at room temperature, and other papers' can differ from it by 1 or 2%.", "These energies are for 0 K, without zero-point motion, and without spin–orbit coupling unless their method names it.", "The starting structure is a measured one from the Crystallography Open Database, with 4 atoms in the primitive cell.", "Each ground state has the lowest of a few collinear magnetic orders, which needn't be the real crystal's.", "A method without structure_from relaxed the crystal itself. Its time sums all of its runs on this crystal, with any search of magnetic orders. A method with structure_from starts from that ground state, whose runs its time leaves out, and so does one with relaxed_again_from, which then relaxes the crystal by its own method. Runs on elements and free atoms, which many crystals share, are mostly left out too. Machines differ, so like runs' times can differ severalfold. K-points are counted before symmetry."], "calculated": {"learned potentials": [{"method": "MACE-MPA-0 (a learned potential that was trained on PBE), at its own relaxed structure and not DFT's", "program": "UPET 0.3.1; MACE 0.3.16; ASE 3.30", "values": {"formation energy": -0.489}, "vCPU_hours": 0.37, "longest_run": "The learned potentials MACE-MPA-0, PET-MAD, PET-OMat and PET-OMATPES, relaxation in each (9 atoms): 36 s on 4 vCPUs (AMD EPYC)", "time_is_shared_with": ["PET-MAD", "PET-OMATPES", "PET-OMat"]}, {"method": "PET-MAD (a learned potential that was trained on r²SCAN), at its own relaxed structure and not DFT's", "program": "UPET 0.3.1; MACE 0.3.16; ASE 3.30", "values": {"formation energy": -0.474}, "vCPU_hours": 0.37, "longest_run": "The learned potentials MACE-MPA-0, PET-MAD, PET-OMat and PET-OMATPES, relaxation in each (9 atoms): 36 s on 4 vCPUs (AMD EPYC)", "time_is_shared_with": ["PET-OMATPES", "PET-OMat", "MACE-MPA-0"]}, {"method": "PET-OMat (a learned potential that was trained on PBE), at its own relaxed structure and not DFT's", "program": "UPET 0.3.1; MACE 0.3.16; ASE 3.30", "values": {"formation energy": -0.482}, "vCPU_hours": 0.37, "longest_run": "The learned potentials MACE-MPA-0, PET-MAD, PET-OMat and PET-OMATPES, relaxation in each (9 atoms): 36 s on 4 vCPUs (AMD EPYC)", "time_is_shared_with": ["PET-MAD", "PET-OMATPES", "MACE-MPA-0"]}, {"method": "PET-OMATPES (a learned potential that was trained on r²SCAN), at its own relaxed structure and not DFT's", "program": "UPET 0.3.1; MACE 0.3.16; ASE 3.30", "values": {"formation energy": -0.481}, "vCPU_hours": 0.37, "longest_run": "The learned potentials MACE-MPA-0, PET-MAD, PET-OMat and PET-OMATPES, relaxation in each (9 atoms): 36 s on 4 vCPUs (AMD EPYC)", "time_is_shared_with": ["PET-MAD", "PET-OMat", "MACE-MPA-0"]}], "the local density approximation": [{"method": "LDA", "program": "our DFT code", "notes": ["Its PAW files were made for PBE, and in tests two programs' LDA formation energies typically differed by 0.01 eV per atom, and by 0.02 in oxides."], "values": {"formation energy": -0.541}, "volume_above_measured_percent": -2.9, "magnetic_order": "none", "vCPU_hours": 0.067, "longest_run": "Our DFT code, LDA relaxation (4 atoms, 3,456 k-points, 4 steps): 10 s on 4 vCPUs (AMD EPYC)"}], "GGAs": [{"method": "AM05", "program": "VASP 6.6.1", "values": {"formation energy": -0.526}, "volume_above_measured_percent": -1.0, "magnetic_order": "none"}, {"method": "BLYP", "program": "our DFT code", "values": {"formation energy": -0.442}, "volume_above_measured_percent": 8.7, "magnetic_order": "none", "vCPU_hours": 0.073, "longest_run": "Our DFT code, BLYP relaxation (4 atoms, 3,200 k-points, 4 steps): 11 s on 4 vCPUs (AMD EPYC)", "notes_on_the_results": {"notes": ["Its formation energy is from bcc Ta (space group Im-3m) and fcc Pd (space group Fm-3m, ferromagnetic in BLYP, unlike the real metal)."]}}, {"method": "PBE", "program": "VASP 6.6.1", "values": {"formation energy": -0.487}, "volume_above_measured_percent": 3.5, "magnetic_order": "none", "notes_on_the_results": {"notes": ["Its formation energy is from bcc Ta (space group Im-3m) and fcc Pd (space group Fm-3m, ferromagnetic in PBE, unlike the real metal)."]}}, {"method": "PBE", "program": "our DFT code", "values": {"formation energy": -0.486}, "volume_above_measured_percent": 3.5, "magnetic_order": "none", "vCPU_hours": 0.071, "longest_run": "Our DFT code, PBE relaxation (4 atoms, 3,456 k-points, 4 steps): 12 s on 4 vCPUs (AMD EPYC)"}, {"method": "PBEsol", "program": "our DFT code", "values": {"formation energy": -0.525}, "volume_above_measured_percent": -0.6, "magnetic_order": "none", "vCPU_hours": 0.066, "longest_run": "Our DFT code, PBEsol relaxation (4 atoms, 3,456 k-points, 4 steps): 10 s on 4 vCPUs (AMD EPYC)"}, {"method": "PBEsol", "program": "VASP 6.6.1", "values": {"formation energy": -0.528}, "volume_above_measured_percent": -0.6, "magnetic_order": "none", "notes_on_the_results": {"notes": ["Its formation energy is from bcc Ta (space group Im-3m) and fcc Pd (space group Fm-3m, ferromagnetic in PBEsol, unlike the real metal)."]}}, {"method": "revPBE", "program": "our DFT code", "values": {"formation energy": -0.469}, "volume_above_measured_percent": 5.0, "magnetic_order": "none", "vCPU_hours": 0.074, "longest_run": "Our DFT code, revPBE relaxation (4 atoms, 3,456 k-points, 3 steps): 11 s on 4 vCPUs (AMD EPYC)", "notes_on_the_results": {"notes": ["Its formation energy is from bcc Ta (space group Im-3m) and fcc Pd (space group Fm-3m, ferromagnetic in revPBE, unlike the real metal)."]}}, {"method": "RPBE", "program": "our DFT code", "values": {"formation energy": -0.462}, "volume_above_measured_percent": 5.7, "magnetic_order": "none", "vCPU_hours": 0.072, "longest_run": "Our DFT code, RPBE relaxation (4 atoms, 3,456 k-points, 4 steps): 12 s on 4 vCPUs (AMD EPYC)", "notes_on_the_results": {"notes": ["Its formation energy is from bcc Ta (space group Im-3m) and fcc Pd (space group Fm-3m, ferromagnetic in RPBE, unlike the real metal)."]}}], "GGAs with dispersion forces": [{"method": "BEEF-vdW", "program": "VASP 6.6.1", "values": {"formation energy": -0.427}, "volume_above_measured_percent": 5.2, "magnetic_order": "none", "notes_on_the_results": {"notes": ["Its formation energy is from bcc Ta (space group Im-3m) and fcc Pd (space group Fm-3m, ferromagnetic in BEEF-vdW, unlike the real metal)."]}}, {"method": "optB86b-vdW", "program": "VASP 6.6.1", "values": {"formation energy": -0.503}, "volume_above_measured_percent": 1.3, "magnetic_order": "none", "notes_on_the_results": {"notes": ["Its formation energy is from bcc Ta (space group Im-3m) and fcc Pd (space group Fm-3m, ferromagnetic in optB86b-vdW, unlike the real metal)."]}}, {"method": "optB88-vdW", "program": "VASP 6.6.1", "values": {"formation energy": -0.484}, "volume_above_measured_percent": 3.3, "magnetic_order": "none", "notes_on_the_results": {"notes": ["Its formation energy is from bcc Ta (space group Im-3m) and fcc Pd (space group Fm-3m, ferromagnetic in optB88-vdW, unlike the real metal)."]}}, {"method": "PBE+D3", "program": "our DFT code", "values": {"formation energy": -0.507}, "volume_above_measured_percent": 0.1, "magnetic_order": "none", "vCPU_hours": 0.071, "longest_run": "Our DFT code, PBE+D3 relaxation (4 atoms, 3,456 k-points, 4 steps): 12 s on 4 vCPUs (AMD EPYC)"}, {"method": "rev-vdW-DF2", "program": "VASP 6.6.1", "values": {"formation energy": -0.502}, "volume_above_measured_percent": 1.6, "magnetic_order": "none", "notes_on_the_results": {"notes": ["Its formation energy is from bcc Ta (space group Im-3m) and fcc Pd (space group Fm-3m, ferromagnetic in rev-vdW-DF2, unlike the real metal)."]}}, {"method": "revPBE+D3", "program": "our DFT code", "values": {"formation energy": -0.51}, "volume_above_measured_percent": -1.5, "magnetic_order": "none", "vCPU_hours": 0.072, "longest_run": "Our DFT code, revPBE+D3 relaxation (4 atoms, 3,456 k-points, 4 steps): 11 s on 4 vCPUs (AMD EPYC)"}, {"method": "rVV10", "program": "VASP 6.6.1", "values": {"formation energy": -0.457}, "volume_above_measured_percent": 6.0, "magnetic_order": "none", "notes_on_the_results": {"notes": ["Its formation energy is from bcc Ta (space group Im-3m) and fcc Pd (space group Fm-3m, ferromagnetic in rVV10, unlike the real metal)."]}}, {"method": "vdW-DF-cx", "program": "VASP 6.6.1", "values": {"formation energy": -0.517}, "volume_above_measured_percent": -0.1, "magnetic_order": "none"}, {"method": "vdW-DF2", "program": "VASP 6.6.1", "values": {"formation energy": -0.386}, "volume_above_measured_percent": 12.3, "magnetic_order": "none", "notes_on_the_results": {"notes": ["Its formation energy is from bcc Ta (space group Im-3m) and fcc Pd (space group Fm-3m, ferromagnetic in vdW-DF2, unlike the real metal)."]}}, {"method": "vdW-DF3-opt2", "program": "VASP 6.6.1", "values": {"formation energy": -0.505}, "volume_above_measured_percent": 1.3, "magnetic_order": "none", "notes_on_the_results": {"notes": ["Its formation energy is from bcc Ta (space group Im-3m) and fcc Pd (space group Fm-3m, ferromagnetic in vdW-DF3-opt2, unlike the real metal)."]}}, {"method": "BEEF-vdW, with its ensemble's spread", "program": "VASP 6.6.1", "relaxed_again_from": "r²SCAN", "uncertainty_of_the_calculation": {"formation energy": 0.09}, "values": {"formation energy": -0.427}}], "meta-GGAs": [{"method": "LAK", "program": "VASP 6.6.1", "values": {"formation energy": -0.327}, "volume_above_measured_percent": 6.5, "magnetic_order": "none", "notes_on_the_results": {"notes": ["Its formation energy is from bcc Ta (space group Im-3m) and fcc Pd (space group Fm-3m, ferromagnetic in LAK, unlike the real metal)."]}}, {"method": "MS2", "program": "VASP 6.6.1", "values": {"formation energy": -0.502}, "volume_above_measured_percent": -0.5, "magnetic_order": "none", "notes_on_the_results": {"notes": ["Its formation energy is from bcc Ta (space group Im-3m) and fcc Pd (space group Fm-3m, ferromagnetic in MS2, unlike the real metal)."]}}, {"method": "OFR2", "program": "VASP 6.6.1", "notes": ["In our tests this functional took one or more elements, which it isn't run on, to energies that seem too low by over 0.1 eV per atom. A compound could do the same."], "values": {"formation energy": -0.5}, "volume_above_measured_percent": -0.2, "magnetic_order": "none", "notes_on_the_results": {"notes": ["Its formation energy is from bcc Ta (space group Im-3m) and fcc Pd (space group Fm-3m, ferromagnetic in OFR2, unlike the real metal)."]}}, {"method": "revTPSS", "program": "VASP 6.6.1", "notes": ["In our tests this functional took one or more elements, which it isn't run on, to energies that seem too low by over 0.1 eV per atom. A compound could do the same."], "values": {"formation energy": -0.51}, "volume_above_measured_percent": -0.5, "magnetic_order": "none", "notes_on_the_results": {"notes": ["Its formation energy is from bcc Ta (space group Im-3m) and fcc Pd (space group Fm-3m, ferromagnetic in revTPSS, unlike the real metal)."]}}, {"method": "r²SCAN", "program": "our DFT code", "values": {"formation energy": -0.481, "cohesive energy": 5.55}, "volume_above_measured_percent": 1.1, "magnetic_order": "none", "vCPU_hours": 0.14, "longest_run": "Our DFT code, r²SCAN single point with density of states (4 atoms, 3,087 k-points): 13 s on 4 vCPUs (Intel Xeon 6975P-C)"}, {"method": "r²SCAN", "program": "VASP 6.6.1", "values": {"formation energy": -0.481, "cohesive energy": 5.52}, "volume_above_measured_percent": 1.1, "magnetic_order": "none"}, {"method": "r²SCAN", "program": "ABINIT 10.8.3", "values": {"formation energy": -0.463}, "volume_above_measured_percent": 1.7, "magnetic_order": "none"}, {"method": "r²SCAN+D3", "program": "our DFT code", "values": {"formation energy": -0.493}, "volume_above_measured_percent": -0.4, "magnetic_order": "none", "vCPU_hours": 0.11, "longest_run": "Our DFT code, r²SCAN+D3 single point with band energies (4 atoms, 800 k-points, bands at 301 k-points): 17 s on 4 vCPUs (Intel Xeon)", "notes_on_the_results": {"notes": ["Its formation energy is from bcc Ta (space group Im-3m) and fcc Pd (space group Fm-3m, ferromagnetic in r²SCAN+D3, unlike the real metal; the moments lower it by about 10 meV per atom)."]}}, {"method": "r²SCAN+D4", "program": "our DFT code", "values": {"formation energy": -0.487}, "volume_above_measured_percent": 0.5, "magnetic_order": "none", "vCPU_hours": 0.11, "longest_run": "Our DFT code, r²SCAN+D4 single point (8 atoms, 300 k-points, spin-polarised, light settings): 12 s on 4 vCPUs (AMD EPYC)", "notes_on_the_results": {"notes": ["Its formation energy is from bcc Ta (space group Im-3m) and fcc Pd (space group Fm-3m, ferromagnetic in r²SCAN+D4, unlike the real metal; the moments lower it by about 10 meV per atom)."]}}, {"method": "r²SCAN+rVV10", "program": "our DFT code", "values": {"formation energy": -0.494, "cohesive energy": 5.91}, "volume_above_measured_percent": 0.0, "magnetic_order": "none", "vCPU_hours": 0.22, "longest_run": "Our DFT code, r²SCAN+rVV10 relaxation (4 atoms, 3,456 k-points, 4 steps): 23 s on 16 vCPUs (Intel Xeon)", "notes_on_the_results": {"notes": ["Its formation energy is from bcc Ta (space group Im-3m) and fcc Pd (space group Fm-3m, ferromagnetic in r²SCAN+rVV10, unlike the real metal; the moments lower it by about 10 meV per atom)."]}}, {"method": "r²SCAN-L", "program": "VASP 6.6.1", "notes": ["In our tests this functional took one or more elements, which it isn't run on, to energies that seem too low by over 0.1 eV per atom. A compound could do the same."], "values": {"formation energy": -0.434}, "volume_above_measured_percent": 3.2, "magnetic_order": "none", "notes_on_the_results": {"notes": ["Its formation energy is from bcc Ta (space group Im-3m) and fcc Pd (space group Fm-3m, ferromagnetic in r²SCAN-L, unlike the real metal)."]}}, {"method": "SCAN", "program": "VASP 6.6.1", "values": {"formation energy": -0.501}, "volume_above_measured_percent": -0.4, "magnetic_order": "none", "notes_on_the_results": {"notes": ["Its formation energy is from bcc Ta (space group Im-3m) and fcc Pd (space group Fm-3m, ferromagnetic in SCAN, unlike the real metal)."]}}, {"method": "r²SCAN+rVV10, corrected for spin–orbit coupling", "program": "our DFT code", "structure_from": "r²SCAN+rVV10", "spin_orbit_shift_from": {"formation energy": "r²SCAN+rVV10+SOC in our DFT code", "cohesive energy": "r²SCAN+rVV10+SOC in our DFT code"}, "values": {"formation energy": -0.495}, "vCPU_hours": 0.04, "longest_run": "Our DFT code, r²SCAN+rVV10+SOC single point with density of states (4 atoms, 15×15×15 k-mesh): 9 s on 16 vCPUs (AMD EPYC)", "notes_on_the_results": {"notes": ["Its formation energy is from bcc Ta (space group Im-3m) and fcc Pd (space group Fm-3m, ferromagnetic in r²SCAN+rVV10, unlike the real metal; the moments lower it by about 10 meV per atom)."]}}, {"method": "r²SCAN, corrected for spin–orbit coupling", "program": "our DFT code", "structure_from": "r²SCAN", "spin_orbit_shift_from": {"formation energy": "r²SCAN+SOC in our DFT code", "cohesive energy": "r²SCAN+SOC in our DFT code"}, "values": {"formation energy": -0.483}, "H100_GPU_hours": 0.00085, "longest_run": "Our DFT code, r²SCAN+SOC single point with density of states (4 atoms, 3,087 k-points): 3 s on one H100 GPU"}], "hybrid functionals": [{"method": "B3LYP", "program": "our DFT code", "values": {"formation energy": -0.539}, "volume_above_measured_percent": 5.2, "magnetic_order": "none", "vCPU_hours": 3.4, "longest_run": "Our DFT code, B3LYP single point (4 atoms, 432 k-points, spin-polarised): 5.2 min on 16 vCPUs (Intel Xeon)", "notes_on_the_results": {"notes": ["Its formation energy is from bcc Ta (space group Im-3m) and fcc Pd (space group Fm-3m, ferromagnetic in the lowest state that our search found in B3LYP, unlike the real metal)."]}}, {"method": "HSE06", "program": "our DFT code", "values": {"formation energy": -0.582}, "volume_above_measured_percent": 0.6, "magnetic_order": "none", "vCPU_hours": 1.9, "longest_run": "Our DFT code, HSE06 relaxation (4 atoms, 432 k-points, 4 steps): 4.0 min on 16 vCPUs (Intel Xeon)", "notes_on_the_results": {"notes": ["Its formation energy is from bcc Ta (space group Im-3m) and fcc Pd (space group Fm-3m, ferromagnetic in the lowest state that our search found in HSE06, unlike the real metal; the moments lower it by about 50 meV per atom)."]}}, {"method": "HSE06", "program": "VASP 6.6.1", "values": {"formation energy": -0.58}, "volume_above_measured_percent": 0.6, "magnetic_order": "ferromagnetic, too faint to trust", "notes_on_the_results": {"notes": ["Its formation energy is from bcc Ta (space group Im-3m) and fcc Pd (space group Fm-3m, ferromagnetic in the lowest state that our search found in HSE06, unlike the real metal; the moments lower it by about 50 meV per atom)."]}}, {"method": "HSE06+D3", "program": "our DFT code", "values": {"formation energy": -0.62}, "volume_above_measured_percent": -3.6, "magnetic_order": "none", "vCPU_hours": 1.9, "longest_run": "Our DFT code, HSE06+D3 relaxation (4 atoms, 432 k-points, 5 steps): 2.2 min on 16 vCPUs (AMD EPYC)", "notes_on_the_results": {"notes": ["Its formation energy is from bcc Ta (space group Im-3m) and fcc Pd (space group Fm-3m, ferromagnetic in the lowest state that our search found in HSE06+D3, unlike the real metal; the moments lower it by about 50 meV per atom)."]}}, {"method": "HSEsol", "program": "our DFT code", "values": {"formation energy": -0.615}, "volume_above_measured_percent": -1.9, "magnetic_order": "none", "vCPU_hours": 1.9, "longest_run": "Our DFT code, HSEsol relaxation (4 atoms, 432 k-points, 5 steps): 2.8 min on 16 vCPUs (AMD EPYC)", "notes_on_the_results": {"notes": ["Its formation energy is from bcc Ta (space group Im-3m) and fcc Pd (space group Fm-3m, ferromagnetic in the lowest state that our search found in HSEsol, unlike the real metal)."]}}, {"method": "PBE0", "program": "our DFT code", "values": {"formation energy": -0.609}, "volume_above_measured_percent": 0.7, "magnetic_order": "none", "vCPU_hours": 2.7, "longest_run": "Our DFT code, PBE0 relaxation (4 atoms, 432 k-points, 4 steps): 3.2 min on 16 vCPUs (Intel Xeon)", "notes_on_the_results": {"notes": ["Its formation energy is from bcc Ta (space group Im-3m) and fcc Pd (space group Fm-3m, ferromagnetic in the lowest state that our search found in PBE0, unlike the real metal)."]}}, {"method": "r²SCAN0", "program": "our DFT code", "values": {"formation energy": -0.598}, "volume_above_measured_percent": -0.6, "magnetic_order": "none", "vCPU_hours": 2.5, "longest_run": "Our DFT code, r²SCAN0 relaxation (4 atoms, 432 k-points, 5 steps): 3.6 min on 16 vCPUs (AMD EPYC)", "notes_on_the_results": {"notes": ["Its formation energy is from bcc Ta (space group Im-3m) and fcc Pd (space group Fm-3m, ferromagnetic in the lowest state that our search found in r²SCAN0, unlike the real metal)."]}}, {"method": "r²SCANh", "program": "our DFT code", "values": {"formation energy": -0.531}, "volume_above_measured_percent": 0.4, "magnetic_order": "none", "vCPU_hours": 1.9, "longest_run": "Our DFT code, r²SCANh single point (4 atoms, 432 k-points, spin-polarised): 2.3 min on 16 vCPUs (Intel Xeon)", "notes_on_the_results": {"notes": ["Its formation energy is from bcc Ta (space group Im-3m) and fcc Pd (space group Fm-3m, ferromagnetic in the lowest state that our search found in r²SCANh, unlike the real metal)."]}}, {"method": "HSE06, corrected for spin–orbit coupling", "program": "our DFT code", "structure_from": "HSE06", "spin_orbit_shift_from": {"formation energy": "r²SCAN+SOC in our DFT code"}, "values": {"formation energy": -0.584}, "vCPU_hours": 0.044, "longest_run": "Our DFT code, r²SCAN+SOC single point with density of states (4 atoms, 15×15×15 k-mesh): 10 s on 16 vCPUs (AMD EPYC)", "notes_on_the_results": {"notes": ["Its formation energy is from bcc Ta (space group Im-3m) and fcc Pd (space group Fm-3m, ferromagnetic in the lowest state that our search found in HSE06, unlike the real metal; the moments lower it by about 50 meV per atom)."]}}], "the RPA": [{"method": "RPA", "program": "VASP 6.6.1", "structure_from": "r²SCAN", "uncertainty_of_the_calculation": {"formation energy": 0.03, "cohesive energy": 0.11}, "notes": ["The RPA's orbitals, r²SCAN's and not PBEsol's, were chosen here partly because they matched measured energies and volumes slightly better, in tests that may have included this crystal."], "values": {"formation energy": -0.52, "cohesive energy": 5.22}}]}, "without_a_value": [{"methods": ["AFQMC on cohesion, on r²SCAN in our DFT code"], "why": "Our set-up doesn't run it: This set-up of AFQMC has no energy for a free atom of Pd."}, {"methods": ["diffusion Monte Carlo on cohesion, on r²SCAN in our DFT code"], "why": "Our set-up doesn't run it: As it's set up here, diffusion Monte Carlo takes only an insulator without moments, and this crystal isn't one."}], "notes_on_the_results": {"notes_on_several_methods": [{"methods": ["r²SCAN", "r²SCAN, corrected for spin–orbit coupling"], "note": "Its formation energy is from bcc Ta (space group Im-3m) and fcc Pd (space group Fm-3m, ferromagnetic in r²SCAN, unlike the real metal; the moments lower it by about 10 meV per atom)."}]}}